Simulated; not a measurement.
{"formula": "Mg3CoO4", "space_group": "Cmmm", "property": "refractive index and optical absorption", "method": {"name": "r²SCAN+U by independent particles, moved to HSE06's gap, without excitons, local fields, phonons or spin–orbit coupling", "program": "dft", "known_error": "We have no test on magnets, and in our tests on 54 other crystals with direct gaps over 1.2 eV, it missed the refractive index measured below the gap by 3% on average."}, "notes": ["In a magnet one shift for all transitions is crude, and those within an ion's own shell, which colour many such crystals, are missing.", "The onsets share the error of HSE06's gap. In our tests on 44 magnetic insulators of 3d metals, HSE06 missed the measured gap, mostly an edge of absorption, by 0.7 eV on average, and was usually too wide.", "The remaining notes are on the crystal's structure and ground state.", "In our tests on oxides, the gap in r²SCAN with a U missed measured ones by 0.5 eV on average, and was about as often too wide as too narrow.", "r²SCAN+U can choose the wrong magnetic order, or give one to a crystal that really has none."], "caution": "Some of these results are doubtful; see the notes after them.", "values": {"refractive_index_at_long_wavelengths": 1.79, "electronic_permittivity": 3.19, "refractive_index_at_589_nm": 1.81, "refractive_index_at_589_nm_by_polarisation": {"along a": 1.81, "along b": 1.81, "along c": 1.82}, "birefringence_at_long_wavelengths": 0.01, "birefringence_at_589_nm": 0.012, "abbe_number": 49, "onset_of_direct_absorption_at_1_per_μm_eV": 4.64, "onset_above_band_gap_eV": 0.24, "onset_of_direct_absorption_at_10_per_μm_eV": 6.13, "direct_absorption_at_589_nm_per_μm": 0, "efficiency_of_an_ideal_solar_cell_0.5_μm_thick_by_direct_absorption_percent": 0.0}, "structure": {"cell": {"a": 5.959, "b": 8.451, "c": 2.984}, "sites": [["Mg", "2a", 0, 0, 0], ["Mg", "4f", 0.25, 0.25, 0.5], ["Co", "2b", 0.5, 0, 0], ["O", "4h", 0.2455, 0, 0.5], ["O", "4i", 0, 0.2468, 0]], "relaxed_in": "r²SCAN+U (U = 2.3 eV on Co)", "starting_structure": "a calculated one from the Open Quantum Materials Database"}, "ground_state": {"method": "r²SCAN+U", "program": "dft", "energy_above_hull_meV_per_atom": 2, "magnetic_order": "antiferromagnetic"}, "notes_on_the_results": {"notes": ["Every transition is moved up by 1.13 eV, which makes the least direct gap 4.46 eV, as in HSE06. The band gap in HSE06 is 4.41 eV, and without phonons nothing is absorbed between the two.", "The transition across r²SCAN+U's least direct gap is forbidden or nearly so: its Kane energy 2|p|²/m is under 0.01 eV. No transition at that point up to 3.0 eV higher has a mean Kane energy of 1 eV.", "Some polarisation reaches 1 per μm at 4.63 eV, and each has done so by 5.46 eV. But they don't all reach it at once until 5.72 eV. By axis, it is first reached at 4.85 eV along a, 5.47 eV along b and 4.63 eV along c.", "Up to 11 eV, the mean ε₂, smoothed by 0.1 eV, has peaks of 0.40 at 4.8 eV, 2.4 at 8.2 eV and 2.3 at 9.1 eV.", "The mean indices, the absorption, its onsets and the efficiency are from n and k averaged over the three principal polarisations, whose permittivities are the eigenvalues of the complex tensor. The electronic permittivity is the mean of those eigenvalues in the static limit, and so needn't be the mean index squared.", "The order of its spins splits polarisations that the given structure makes alike, so the spread of the onsets is unsure, and the birefringence may owe something to that order."]}, "run_times": {"this_property": ["HSE06 single point with band energies (16 atoms, 40 k-points, bands at 6 k-points, spin-polarised): 32 s on 16 vCPUs (AMD EPYC).", "r²SCAN+U single point with independent-particle optics (16 atoms, 270 k-points, 119 bands, k·p interpolation between the k-points, spin-polarised): 68 s on 16 vCPUs (AMD EPYC).", "r²SCAN+U single point with independent-particle optics (16 atoms, 270 k-points, 1 k-point for the optics, 33 empty bands, spin-polarised): 43 s on 16 vCPUs (AMD EPYC).", "Together these used 38 vCPU-minutes."]}}